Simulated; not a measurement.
{"formula": "Bi2ZnB2O7", "space_group": "Pba2", "property": "the band gap in LAK, TASK, mTASK or HLE17, semilocal stand-ins for a hybrid", "method": {"name": "a meta-GGA made for gaps, starting from the crystal as relaxed in r²SCAN", "program": "VASP 6.6.1", "settings": {"functional": "LAK"}, "run_in": "LAK", "in_general": "Each meta-GGA is self-consistent on the ground state's structure and magnetic order, without spin–orbit coupling. In our tests against measured gaps, mean errors for s–p semiconductors and wide-gap insulators were: TASK +0.1 and −0.5 eV, mTASK +0.4 and +0.5, LAK −0.2 and −2.4, HLE17 −0.3 and −1.7, and r²SCAN −0.6 and −2.5. All were low for oxides with empty d shells, and TASK averaged −0.7 in oxides and fluorides. VASP gives the levels, and our own scripts find the band edges. Any check in GPAW calls Libxc through a wrapper of our own for LAK and HLE17, and makes some of its PAW files afresh."}, "structure": {"cell": {"a": 10.831, "b": 11.009, "c": 4.903}, "sites": [["Bi", "4c", 0.0155, 0.1873, 0.0023], ["Bi", "4c", 0.1801, 0.5326, 0], ["Zn", "4c", 0.2411, 0.2597, 0.5111], ["B", "4c", 0.015, 0.6271, 0.4575], ["B", "4c", 0.1159, 0.9802, 0.4974], ["O", "2a", 0, 0, 0.622], ["O", "2b", 0, 0.5, 0.3675], ["O", "4c", 0.0212, 0.6411, 0.7533], ["O", "4c", 0.0861, 0.2981, 0.3336], ["O", "4c", 0.1306, 0.672, 0.3158], ["O", "4c", 0.1346, 0.0234, 0.2424], ["O", "4c", 0.198, 0.9158, 0.6453], ["O", "4c", 0.2, 0.175, 0.8443]], "relaxed_in": "r²SCAN", "starting_structure": "a measured one from the Crystallography Open Database"}, "values": {"band_gap_in_LAK_in_eV": 3.1, "excess_of_the_least_direct_gap_over_the_band_gap_in_LAK_in_eV": 0.19}, "notes_on_the_results": {"notes": ["Band gap in LAK, by VASP, on the structure that r²SCAN gave: 3.10 eV, indirect, from Γ to the zone-boundary point k = (0, 0, 0.5). The least direct gap is 3.30 eV, at the zone-boundary point k = (0, 0, 0.5). Here k is in the reciprocal axes of the conventional cell.", "Band gap in r²SCAN itself, by our DFT code in the ground state: 2.96 eV, indirect, from Γ to the zone-boundary point k = (0, 0, 0.5)."]}, "run_times": {"this_calculation": ["VASP, LAK ground state and band-edge search (48 atoms, 16 k-points): 46 min on 16 vCPUs (Intel Xeon)."]}}